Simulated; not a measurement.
{"film": "amorphous AlN", "gas": "H₂", "method": "Plane-wave PAW DFT in VASP 6.6.1, at Γ, in fixed periodic cells with one neutral molecule or atom of the gas. The learned potential PET-MAD-S 1.6, with D3, proposed the sites and paths, and chose the optimiser's steps. Any structure here was then relaxed on r²SCAN+rVV10's own forces, with a cutoff of 400 eV and VASP's standard PAW datasets for most non-metals. Those settings also gave the vibrations, and leave multiple bonds such as N₂'s about 1% too long. Energies are single points at those structures, with more accurate datasets and a cutoff of 600 eV, in r²SCAN+rVV10, rev-vdW-DF2, PBE0-D3(BJ) and r²SCAN. The last lacks long-range dispersion, and any of them may prefer another site or path than the first's. Spin is assumed to be absent. Energies have no zero-point or thermal term, unless they say so.", "cells": "The film is modelled by 6 periodic cells, with no surface, which were chosen from 12 for a low energy and a wide gap. First the learned potential PET-MAD-S 1.6 quenched them from the melt at a median of about 100 K/ps, with springs to keep hot anions from pairing. r²SCAN, in an earlier build of our DFT code, then aged each by keeping whichever of over 100 local disturbances lowered it, and r²SCAN+rVV10 relaxed it to zero stress. This case tried 5 of them, with their atoms relaxed again in VASP.", "check_against_measurements": "This case has no verdict of its own. r²SCAN+rVV10's medians, with zero-point energy, were compared with measurements by marks that were set beforehand. Plain, melt-quenched amorphous SiO₂ passes, against silica glass. For He, Ne, H₂, O₂, Ar and N₂ the barriers to diffusion are off by 0.11 eV (14%) on average, and the permeabilities, at 200 to 1,000 °C, by a factor of 5. With Kr too, the permeabilities' activation energies are off by 0.16 eV (19%). Ar's barriers are too high, and O₂'s and N₂'s too low. SiO₂ of ordinary density that was built by bond switching is too open: its permeabilities are about 30 times too high, and their activation energies just miss their mark of 25%. A looser set of four barriers to diffusion, whose real films may differ from these cells, is off by 44%, and misses its mark of 35%. He's in amorphous ZrSiO₄ is within 1%, and water's is too low by under 10% in SiO₂ and by about a quarter in porous SiCOH, but H₂'s in hydrogenated carbon is six times too high. Against membranes that probably have pores or defects, with no mark, the activation energies of He and H₂ in SiC:H are six to eight times too high, and in the most methylated SiCOH, He's is about 20% too high and CO₂'s a third of the measured one. So a deposited film may pass a gas far more easily than these cells do.", "known_errors": "These are of the barrier to permeation in r²SCAN+rVV10, with percentages of the values' mean size. A case's cells scatter by 0.42 eV (37%) on average, as a standard deviation, so a median of five is itself rough. In cells of 22 films, nearly all of light elements, eight k-points or single points in a second code (our DFT code) each moved it by under 0.01 eV (under 1%) on average. Relaxing at the final settings moved it by 0.02 eV (1%), mostly through one cell that fell by a fifth. In the learned potential, eight copies of the cell with one molecule lowered it by 0.04 eV (3%) on average, and by up to 0.12 eV, in the 20 that converged. A harder search from another seed gave the same value, to 0.03 eV, in 24 of 28 cells, a lower one in two, a higher one in one, and no path in one. ", "film_alone": {"atoms_in_a_cell": {"Al": 54, "N": 54}, "density_g_per_cm3": 3.12, "median_gap_at_Γ_eV": {"r²SCAN+rVV10": 2.69, "rev-vdW-DF2": 2.27, "PBE0-D3(BJ)": 4.21, "r²SCAN": 2.74}}, "definitions": "A cell's path is the lowest that was found on which the gas can go on without end, in any one direction, through the periodic film. A window is a narrow place between two voids, and a top is a maximum of the energy along a path. The barrier to permeation is the highest top's energy minus the free gas's, and is negative where the whole path lies below that. The barrier to diffusion is that top's energy minus the cell's lowest site's, for a gas that has come to equilibrium among the sites. The gas has to stay whole, with no new covalent bond, though it may bind to a metal's ion, and H₂O, NH₃, HF and H₂ to any cation. Nothing here includes pinholes, cracks, grain boundaries, pores wider than a cell or transport after a reaction, any of which can carry far more in a real film. The potential searched the windows, dropping any hop in which the gas reacts, and it alone shows that a path joins up. DFT converged those of its tops that could be the highest, and their rivals, and then relaxed to both sides of the highest. A ring is a loop of the film's bonds at that top. The gas is followed in straight lines from the top to the minima on both sides, and may cross the smallest ring well before or after the top, which counts only if that ring is still whole. A larger ring is also named if one was found around the gas at the top. A top's lowest vibration is taken for the one along the path, and is left out. The gas's vibrations are harmonic, with the film held. One whose force constant is negative or under 0.05 eV/Å² is listed as soft, and is raised to that wherever it's used. The film's strain energy is that of its atoms as they stand, with the gas taken away, minus the relaxed film's. Two of the film's atoms count as bonded up to 0.33 Å beyond their covalent radii's sum, but not a metal to a metal, Si or Ge, nor two cations that only share an edge. A bond is listed as broken or made only if their distance also changes by more than 0.5 Å.", "cells_with_a_value": 4, "doubts": ["Some of these results are doubtful; see the notes after them."], "median_barrier_to_permeation_eV": {"r²SCAN+rVV10": 4.16, "rev-vdW-DF2": 4.11, "PBE0-D3(BJ)": 3.95, "r²SCAN": 4.25}, "methods_with_dispersion_agree_on_that": {"on_the_sign": true, "spread_eV": 0.21, "as_a_percent_of_r²SCAN+rVV10's": 5}, "median_barrier_to_diffusion_eV": {"r²SCAN+rVV10": 3.77, "rev-vdW-DF2": 3.69, "PBE0-D3(BJ)": 3.73, "r²SCAN": 3.76}, "r²SCAN+rVV10's_medians_with_the_gas's_zero-point_energy_eV": {"permeation": 4.41, "diffusion": 3.88}, "rough_permeability": {"about": "By transition-state theory at each cell's highest top alone: (kT/h) × (q_top/q_gas) × exp(−E/kT) × L²/(3V) ÷ RT. E is the barrier to permeation with no zero-point energy, L the path's repeat and V the cell's volume. q_top is the partition function of the gas's vibrations there, less the lowest, and q_gas the free ideal gas's in a unit volume, both from the bottoms of their wells. Every method takes r²SCAN+rVV10's vibrations. For a dilute gas, the flux through a film is this times the difference in pressure, divided by the thickness. It leaves out other paths and tops, tunnelling, the film's own motion and any change in the film on heating. It's therefore uncertain by a power of ten at best, and by many where the barrier is high, the film is cold or the cells differ.", "median_log10_of_mol_per_m_s_Pa": {"25 °C": {"r²SCAN+rVV10": -87.2, "rev-vdW-DF2": -86.4, "PBE0-D3(BJ)": -83.7, "r²SCAN": -88.8}, "200 °C": {"r²SCAN+rVV10": -60.0, "rev-vdW-DF2": -59.5, "PBE0-D3(BJ)": -57.8, "r²SCAN": -61.1}, "400 °C": {"r²SCAN+rVV10": -46.3, "rev-vdW-DF2": -46.0, "PBE0-D3(BJ)": -44.8, "r²SCAN": -47.1}}, "r²SCAN+rVV10's_in_each_cell": {"25 °C": [-91.9, -82.5, -100.3, -65.3], "200 °C": [-63.0, -57.1, -68.3, -46.2], "400 °C": [-48.4, -44.3, -52.2, -36.6]}}, "by_cell": {"cell 1": {"search": "The potential tried 75 windows and relaxed 54 hops among 41 sites, in 38,051 force calls. The path repeats after 15.0 Å. DFT was run at 5 of its 9 tops, and at 6 of rival paths.", "highest_top": {"energy_above_the_free_gas_eV": {"r²SCAN+rVV10": 4.43, "rev-vdW-DF2": 4.35, "PBE0-D3(BJ)": 4.23, "r²SCAN": 4.53}, "r²SCAN+rVV10": {"it_is": "a converged saddle", "zero-point_energy_above_the_free_gas's_eV": 0.27, "gas's_wavenumbers_per_cm": [960, 1010, 1440, 1510, 3830], "gas's_bonds_Å": [0.762], "nearest_contacts_Å": "H···N 1.70, H···Al 1.79, H···Al 1.81, H···Al 1.84, H···N 1.91, H···N 1.96", "gas's_Bader_charge": -0.22, "from_its_centre_to_the_untouched_film's_nearest_atom_Å": 1.74, "film's_largest_move_Å": "N 0.19", "film's_strain_energy_eV": 0.78, "film's_bonds_changed": "none", "gas's_atoms_from_its_centre_Å": "H -0.35 0.11 0.10; H 0.35 -0.11 -0.10", "film's_atoms_within_4_Å_of_that_centre": "Al -0.10 -1.58 0.82; Al 0.94 1.35 0.78; N 1.54 -0.56 1.02; Al -1.09 0.33 -1.57; N -0.21 1.88 -0.74; N -1.60 -1.17 -0.55; N -1.33 -1.02 2.15; Al -2.62 -0.52 0.89; N 0.27 0.18 -2.86; N 0.10 1.76 2.49; Al 2.90 -1.16 -0.11; Al 0.62 2.02 -2.41; N 0.68 -2.53 -1.85; Al -1.76 2.76 -0.27; Al -1.23 -2.50 -1.74; Al 1.58 -1.07 -2.73; N 2.60 2.11 0.31; Al -0.78 0.23 3.34; N -3.18 1.39 0.56; N -2.63 0.97 -2.31; N 3.14 -0.34 -1.81; N -0.02 -3.35 1.44; Al 2.81 -0.82 2.42; Al 3.36 1.56 -1.40"}}, "barrier_to_diffusion_eV": {"r²SCAN+rVV10": 3.8, "rev-vdW-DF2": 3.69, "PBE0-D3(BJ)": 3.79, "r²SCAN": 3.79}, "the_step_across_that_top_in_r²SCAN+rVV10": {"gas's_move_Å": 3.2, "film's_largest_move_Å": 0.2, "smallest_ring_found_that_the_gas_passes_through": "Al₃N₃", "top_above_the_minima_on_its_two_sides,_at_the_relaxations'_settings_eV": [2.28, 2.25]}}, "cell 2": {"search": "The potential tried 72 windows and relaxed 61 hops among 35 sites, in 39,104 force calls. The path repeats after 10.5 Å. DFT was run at 1 of its 5 tops, and at 2 of rival paths.", "highest_top": {"energy_above_the_free_gas_eV": {"r²SCAN+rVV10": 3.89, "rev-vdW-DF2": 3.87, "PBE0-D3(BJ)": 3.67, "r²SCAN": 3.98}, "r²SCAN+rVV10": {"it_is": "a converged saddle", "zero-point_energy_above_the_free_gas's_eV": 0.24, "gas's_wavenumbers_per_cm": [600, 740, 1280, 1580, 4000], "gas's_bonds_Å": [0.752], "nearest_contacts_Å": "H···Al 1.76, H···N 1.82, H···Al 1.90, H···N 1.91, H···N 1.98, H···Al 2.00", "gas's_Bader_charge": -0.19, "from_its_centre_to_the_untouched_film's_nearest_atom_Å": 1.78, "film's_largest_move_Å": "N 0.23", "film's_strain_energy_eV": 0.68, "film's_bonds_changed": "none", "gas's_atoms_from_its_centre_Å": "H 0.08 -0.18 0.32; H -0.08 0.18 -0.32", "film's_atoms_within_4_Å_of_that_centre": "Al 1.46 0.87 0.68; Al -1.75 -0.28 0.78; N -1.30 -1.09 -1.06; N -0.28 0.69 1.88; N 1.72 0.29 -1.13; Al 0.52 -1.08 -1.75; Al -0.94 -2.70 -0.12; N 0.92 -2.73 -0.97; Al -0.91 2.43 1.61; N -0.68 3.02 -0.10; N -1.90 -2.02 1.51; Al 1.31 1.32 -2.57; N 2.89 0.08 1.67; N -3.20 0.88 0.88; Al -1.55 2.69 -1.67; N 2.40 2.49 0.80; Al -0.37 -0.17 3.53; Al 3.46 -0.36 -1.26; N 0.73 -0.42 -3.64; N -0.24 2.22 -3.03; Al -2.52 -1.49 -2.40"}}, "barrier_to_diffusion_eV": {"r²SCAN+rVV10": 3.75, "rev-vdW-DF2": 3.69, "PBE0-D3(BJ)": 3.67, "r²SCAN": 3.73}, "the_step_across_that_top_in_r²SCAN+rVV10": {"gas's_move_Å": 4.0, "film's_largest_move_Å": 0.1, "smallest_ring_found_that_the_gas_passes_through": "Al₃N₃", "top_above_the_minima_on_its_two_sides,_at_the_relaxations'_settings_eV": [2.84, 3.47]}}, "cell 4": {"search": "The potential tried 74 windows and relaxed 70 hops among 44 sites, in 40,505 force calls. The path repeats after 10.6 Å. DFT was run at 2 of its 14 tops, and at 9 of rival paths.", "highest_top": {"energy_above_the_free_gas_eV": {"r²SCAN+rVV10": 4.9, "rev-vdW-DF2": 4.85, "PBE0-D3(BJ)": 4.69, "r²SCAN": 5.0}, "r²SCAN+rVV10": {"it_is": "a converged saddle", "zero-point_energy_above_the_free_gas's_eV": 0.28, "gas's_wavenumbers_per_cm": [620, 1080, 1520, 1650, 3990], "gas's_bonds_Å": [0.75], "nearest_contacts_Å": "H···N 1.67, H···Al 1.70, H···N 1.81, H···Al 1.83, H···N 1.97, H···Al 1.98", "gas's_Bader_charge": -0.21, "from_its_centre_to_the_untouched_film's_nearest_atom_Å": 1.63, "film's_largest_move_Å": "N 0.19", "film's_strain_energy_eV": 0.86, "film's_bonds_changed": "none", "gas's_atoms_from_its_centre_Å": "H 0.23 -0.27 -0.12; H -0.23 0.27 0.12", "film's_atoms_within_4_Å_of_that_centre": "Al 1.36 0.94 0.28; N -0.18 0.79 1.71; N -1.46 -1.24 -0.34; Al -0.84 -1.06 1.45; N 1.43 0.08 -1.43; Al 0.01 -1.06 -1.75; Al -2.87 -0.12 -0.30; N 0.59 -2.26 1.72; N 3.05 0.28 0.57; N 0.58 -2.82 -1.32; Al 2.92 -0.95 -0.79; Al -1.58 2.03 1.89; N -0.11 2.55 -2.20; Al -1.26 -3.03 -0.78; Al -1.21 1.32 -2.89; Al 1.62 -2.98 0.30; N -0.92 -0.46 -3.26; N -2.62 1.64 -1.48; Al 0.79 1.02 3.24; N 2.04 2.86 0.04; N -3.17 1.06 1.19; N -1.03 3.47 0.73; Al -1.43 3.23 -1.12; N -2.39 -1.54 2.43; Al 1.56 2.92 -1.76; Al 2.51 0.52 -2.84; Al 0.82 3.63 1.27"}}, "barrier_to_diffusion_eV": {"r²SCAN+rVV10": 4.32, "rev-vdW-DF2": 4.24, "PBE0-D3(BJ)": 4.28, "r²SCAN": 4.3}, "the_step_across_that_top_in_r²SCAN+rVV10": {"gas's_move_Å": 3.1, "film's_largest_move_Å": 0.2, "smallest_ring_found_that_the_gas_passes_through": "Al₃N₃", "top_above_the_minima_on_its_two_sides,_at_the_relaxations'_settings_eV": [2.66, 3.44]}}, "cell 5": {"search": "The potential tried 71 windows and relaxed 25 hops among 33 sites, in 20,131 force calls. The path repeats after 10.5 Å. DFT was run at 1 of its 9 tops, and at 0 of rival paths.", "highest_top": {"energy_above_the_free_gas_eV": {"r²SCAN+rVV10": 2.91, "rev-vdW-DF2": 2.9, "PBE0-D3(BJ)": 2.69, "r²SCAN": 3.01}, "r²SCAN+rVV10": {"it_is": "a converged saddle", "zero-point_energy_above_the_free_gas's_eV": 0.2, "gas's_wavenumbers_per_cm": [610, 750, 1040, 1250, 3920], "gas's_bonds_Å": [0.761], "nearest_contacts_Å": "H···N 1.65, H···N 1.71, H···Al 1.92, H···Al 1.96, H···Al 2.04, H···Al 2.15", "gas's_Bader_charge": -0.18, "from_its_centre_to_the_untouched_film's_nearest_atom_Å": 1.72, "film's_largest_move_Å": "N 0.31", "film's_strain_energy_eV": 0.71, "film's_bonds_changed": "none", "gas's_atoms_from_its_centre_Å": "H 0.02 0.37 -0.07; H -0.02 -0.37 0.07", "film's_atoms_within_4_Å_of_that_centre": "N -0.18 -2.01 0.03; Al 0.75 -1.15 -1.50; N 0.57 1.99 -0.08; Al 1.92 0.81 0.53; Al -1.25 -1.19 1.36; Al -1.04 2.06 0.74; Al -0.52 1.75 -1.69; N -1.62 0.72 1.77; N 2.34 -0.27 -0.94; N 0.30 0.45 -2.68; N -2.20 1.50 -0.79; N 1.99 0.47 2.39; Al -3.07 0.45 0.61; Al -1.19 -2.71 -1.33; Al 2.13 0.87 -2.46; N -0.38 -1.53 2.98; N -3.08 -1.42 0.73; Al 0.60 -0.04 3.56; N 0.30 -2.51 -2.66; Al 1.88 3.17 -0.41; Al 0.68 -3.76 0.20; Al 3.56 -1.64 -0.62"}}, "barrier_to_diffusion_eV": {"r²SCAN+rVV10": 2.26, "rev-vdW-DF2": 2.21, "PBE0-D3(BJ)": 2.2, "r²SCAN": 2.24}, "the_step_across_that_top_in_r²SCAN+rVV10": {"gas's_move_Å": 5.3, "film's_largest_move_Å": 0.1, "smallest_ring_found_that_the_gas_passes_through": "Al₄N₄", "top_above_the_minima_on_its_two_sides,_at_the_relaxations'_settings_eV": [2.18, 1.68]}}}, "notes_on_the_results": {"doubts": ["The gas broke up or bonded to the film in 342 of the learned potential's 1416 relaxations to a site, and in r²SCAN+rVV10's runs at 9 of 39 sites and tops. Those runs are left out. Many starts force it into tight places, so that share isn't a likelihood. Such a reaction could hold it more tightly, or carry it through in another form. A path also has to go round any hop in which it reacts, which can make the barrier far higher.", "There is no value in cell 3. r²SCAN+rVV10 was run at 3 of the proposed tops, which left no path whose highest top it had converged. The gas reacted at 2.", "A cell with no path may be one of the higher ones, which would leave the medians too low."]}, "run_times": ["r²SCAN+rVV10 relaxation and vibrations of the free gas, in VASP (2 atoms): 198 s on 16 vCPUs (AMD EPYC).", "single points in r²SCAN+rVV10, then rev-vdW-DF2, then r²SCAN, then PBE0-D3(BJ), in VASP, 15 runs (2 to 110 atoms): 162 to 1,274 s each on 16 vCPUs (AMD EPYC, Intel Xeon).", "r²SCAN+rVV10 relaxation of the film alone, in VASP, 6 runs (108 atoms): 91 to 318 s each on 16 vCPUs (AMD EPYC, Intel Xeon).", "the search for sites and paths with the learned potential PET-MAD-S 1.6, 5 runs (110 atoms): 2,241 to 7,437 s each on 16 vCPUs (AMD EPYC).", "r²SCAN+rVV10 relaxation of the gas at a site, in VASP, 10 runs (110 atoms): 90 to 432 s each on 16 vCPUs (AMD EPYC, Intel Xeon).", "r²SCAN+rVV10 search for the saddle at a top, in VASP, 29 runs (110 atoms): 284 to 1,297 s each on 16 vCPUs (AMD EPYC, Intel Xeon).", "r²SCAN+rVV10 relaxations from both sides of the highest top, in VASP, 4 runs (110 atoms): 790 to 1,161 s each on 16 vCPUs (AMD EPYC, Intel Xeon).", "single points in r²SCAN+rVV10, in VASP, 9 runs (108 atoms): 150 to 199 s each on 16 vCPUs (AMD EPYC, Intel Xeon).", "r²SCAN+rVV10 vibrations of the gas in the held film, in VASP, 9 runs (110 atoms): 297 to 674 s each on 16 vCPUs (AMD EPYC, Intel Xeon)."]}